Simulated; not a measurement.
{"formula": "Ag2AuIn", "space_group": "I-4m2", "property": "optical response and colour of a metal", "method": {"name": "r²SCAN", "program": "dft", "known_error": "In our tests on 21 metals, its reflectance near 633 nm missed the measured one by 4 percentage points in the median, but by 19 to 28 in copper, TiN and AuAl₂, and in an earlier test by 38 in VN."}, "notes": ["The spectrum is that of independent particles, without local fields or spin–orbit coupling. The free electrons' damping isn't calculated, but taken as 0.1 eV. The transitions between bands are smeared by 0.1 eV, and their lifetimes, which would smooth peaks and dips, are left out.", "A reflectance is a flat surface's at normal incidence, and the colour is that of its mirror reflection in daylight. They and ε are means over polarisations. The film is free-standing and has that mean ε, and the sunlight is AM1.5G. The sphere is far smaller than the wavelength, and a value for a range is a mean over photon energy.", "r²SCAN puts the filled d bands of Ag and Au too high, so any transitions from them begin too low, in a true metal by some tenths of an eV.", "The lowest plasmon is taken as the first energy at which ε₁ rises through zero with an ε₂ under 2, or under 5 if that zero is sharp."], "values": {"unscreened_plasma_energy_of_free_electrons_eV": 8.62, "least_unscreened_plasma_energy_over_polarisations_eV": 8.39, "polarisation_of_plasmon_and_onset": "none, as they are those of the mean ε", "lowest_plasmon_eV": null, "interband_onset_eV": null, "reflectance_percent": {"450 nm": 65, "550 nm": 70, "633 nm": 73, "650 nm": 74}, "permittivity_at_633_nm": {"ε1": -13, "ε2": 11}, "interband_ε2": {"0.5 eV": 35, "0.75 eV": 37, "1 eV": 11, "1.25 eV": 5.5, "1.5 eV": 6.6, "2 eV": 11, "3 eV": 7.5, "5 eV": 3.5}, "plasmonic_quality_−ε1/ε2_at_633_nm": 1.2, "colour_CIELAB": {"L*": 87, "a*": 1, "b*": 4, "C*": 4}, "sunlight_absorbed_by_an_opaque_piece_percent": 20, "daylight_through_a_10_nm_film_percent": 31, "width_of_hyperbolic_range_eV": 0.0, "absorption_of_a_small_sphere_in_water_um2_per_um3": {"400 to 700 nm": 20, "700 to 1350 nm": 2.1}, "mean_interband_ε2_from_800_to_2500_nm": 18}, "structure": {"cell": {"a": 4.292, "c": 7.965}, "sites": [["Ag", "2a", 0, 0, 0], ["Ag", "2c", 0, 0.5, 0.25], ["Au", "2b", 0, 0, 0.5], ["In", "2d", 0, 0.5, 0.75]], "relaxed_in": "r²SCAN", "starting_structure": "a calculated one from the Alexandria database"}, "ground_state": {"method": "r²SCAN", "program": "dft", "energy_above_hull_meV_per_atom": 28, "magnetic_order": "none"}, "notes_on_the_results": {"notes": ["The free electrons' plasma energy is 8.62 eV (8.4 across c and 9.1 along c). The mean ε₁ first rises through zero at 7.36 eV, but with an ε₂ of 2.8 that is too damped to count as a plasmon. With such a loss a zero counts only if its width is under a fifth of its energy, and this one's width is 7.01 eV. The mean ε has no plasmon up to 23 eV.", "Up to 8 eV, the mean ε₂ of the transitions between bands has local peaks of 41 at 0.6 eV and 11 at 2.1 eV. It is already over 1 at 0.3 eV, the lowest energy that is looked at, so no onset is given.", "Between 0.5 and 5 eV, a small sphere of it in water absorbs with its most prominent peak at 4.97 eV, where its cross-section for each volume is 117 μm² per μm³ and ε is −1.6 + 3.0i. The sphere's plasmon needs ε₁ near −3.5 and a small ε₂."]}, "run_times": {"this_property": ["r²SCAN single point with independent-particle optics (4 atoms, 800 k-points, 400-point k-mesh for the optics, 59 bands, k·p interpolation between the k-points): 55 s on 4 vCPUs (Intel Xeon)."]}}